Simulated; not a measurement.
{"formula": "BaBe2Si2O7", "space_group": "Pmn2_1", "property": "point defect", "of": {"defect": "Al on Si's site"}, "method": {"name": "HSE06 supercell at one k-point, with the atoms held where r²SCAN left them after a search in PBEsol, and corrected for its size", "program": "VASP 6.6.1, with our DFT code for the band gap and the permittivities, and pydefect 0.10.1 for the correction"}, "notes": ["Charges from +1 to −1 were calculated, in a supercell of 96 atoms whose images lie 9.8 Å apart. There, at one mean-value k-point, away from Γ, VASP relaxed ten defect structures with PBEsol, and then, with r²SCAN, the best at each charge that the defect held. A relaxation stops, often at its first step in the second functional, once it is predicted to gain under 4 meV more in the first or 8 meV in the second, and that gain is counted. One that runs out of steps may have up to 50 meV left. The size correction (after Kumagai and Oba) uses a static permittivity of 8.7 to 9.5 by axis.", "This Al has no valence electron left to give once the defect's charge is −1, so at +1 the further holes are on the host's atoms. Only the nearest neighbours are listed, so longer bonds may be left out.", "The remaining notes are on the crystal's structure and ground state.", "The gap in r²SCAN is typically 20 to 30% too narrow, by our tests."], "caution": "Some of these results are doubtful; see the notes after them.", "structure": {"cell": {"a": 11.648, "b": 4.918, "c": 4.675}, "sites": [["Ba", "2a", 0, 0.2027, 0], ["Be", "4b", 0.2491, 0.8308, 0.007], ["Si", "4b", 0.1285, 0.675, 0.5209], ["O", "2a", 0, 0.7751, 0.4093], ["O", "4b", 0.133, 0.7302, 0.8603], ["O", "4b", 0.1394, 0.3553, 0.4522], ["O", "4b", 0.2231, 0.8663, 0.3579]], "relaxed_in": "r²SCAN", "starting_structure": "a measured one from the Crystallography Open Database"}, "values": {"host_band_gap_eV": 7.64, "stable_charges": [1, 0, -1], "transition_levels": [{"charges": "+1/0", "above_valence_band_eV": 0.7, "below_conduction_band_eV": 6.93}, {"charges": "0/-1", "above_valence_band_eV": 1.35, "below_conduction_band_eV": 6.29}]}, "ground_state": {"method": "r²SCAN", "program": "our DFT code", "energy_above_hull_meV_per_atom": 0, "magnetic_order": "none"}, "notes_on_the_results": {"notes": ["VASP then ran HSE06 on three of the defect's structures and on the perfect cell, with the atoms held. Those are the states that were stable in r²SCAN or might become so, and the hybrid hasn't tested any other charge. The valence-band top is the perfect cell's highest level, moved by r²SCAN's step from its k-point to the true top, and the gap of 7.6 eV is HSE06's by our DFT code.", "As the Fermi level rises through the gap, the defect's charge goes from +1 to 0, then −1. (+1/0) lies 0.70 eV above the valence-band top and 6.93 eV below the conduction-band bottom. (0/−1) lies 1.35 eV above the valence-band top and 6.29 eV below the conduction-band bottom.", "Counting from the valence-band top, the study from r²SCAN's energies, in the same gap, has (+1/0) at 0.45 eV; (0/−1) at 1.56 eV.", "At a charge of −1, it has 4 O at 1.73 to 1.77 Å, where Si had 4 O at 1.61 to 1.66 Å. At a charge of 0, with one unpaired electron and 88% of the atoms' spin on two O, it has 4 O at 1.72 to 1.77 Å, where Si had 4 O at 1.61 to 1.66 Å. At a charge of +1, it has 4 O at 1.68 to 1.83 Å, where Si had 4 O at 1.61 to 1.66 Å, and lies 0.5 Å off the site, and two O have formed a bond of 1.57 Å.", "In the study in r²SCAN, the last hole at a charge of +1 is bound hardly more deeply, if at all, than one that traps itself in the perfect crystal, which gains 0.97 eV with its self-interaction avoided. So it may belong or pass to the host, and that charge may not be stable. HSE06 often makes so wide a gap too narrow, by a few tenths of an eV or, in the widest, by over 2 eV, so levels may lie further from one edge or both than is given, and one just inside the true gap may be missed."], "on_the_method": {"known_error": "Only two deep acceptors' levels were checked, which were 0.06 and 0.13 eV deeper than measured."}}, "run_times": {"this_property": ["Our DFT code, r²SCAN single point (24 atoms, 32 k-points): 13 s on 4 vCPUs (AMD EPYC).", "Our DFT code, HSE06 single point with band energies (24 atoms, 18 k-points, bands at 2 k-points): 61 s on 16 vCPUs (AMD EPYC).", "Our DFT code, r²SCAN single point with band energies (24 atoms, 72 k-points, bands at 4 k-points): 24 s on 4 vCPUs (AMD EPYC).", "Our DFT code, r²SCAN DFPT Γ-point phonons, permittivity and Born charges with their ground state (24 atoms, 32 k-points, further k-points of its own for the field's response): 42 s on 16 vCPUs (AMD EPYC).", "pydefect, finite-size charge corrections, 11 runs: 2 to 4 s each on 4 vCPUs, summing to 34 s.", "Its runs, timed or not, include those on the perfect crystal, and the semilocal search for the defect's structures."]}}